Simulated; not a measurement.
{"formula": "Hf2TaFe5B2", "space_group": "P4/mbm", "property": "Bader charges", "method": {"name": "r²SCAN, with Bader's analysis of the density", "program": "our DFT code", "known_error": "In our tests on over 100 crystals, our DFT code's and VASP's mean charges of an element differed by 0.01 e in the median, and by about 0.3 e at most, in perchlorates, where our DFT code's match a calculation with all the electrons."}, "notes": ["Sites are numbered by element in the order of the structure's list, and are given only where an element's atoms differ by 0.05 e or more.", "A Bader charge is not an oxidation state: in a salt it's usually smaller, and in an alloy it also counts how the atoms share the space.", "Our own script averages the atoms' charges, and gives any maximum of the density on a bond between two like atoms of a non-metal or metalloid to those atoms.", "Electrons between the atoms, as in an electride, count as an atom's unless the density has a maximum there.", "The values leave out spin–orbit coupling.", "The remaining notes are on the crystal's structure and ground state.", "r²SCAN puts the magnetic metals Cr, Fe and Co too low in energy beside many of their compounds, so one that has been made can seem unstable, most of all where that element is among its competing phases.", "r²SCAN can give a metal moments that are too large, or that the real one lacks, and can choose the wrong order."], "caution": "The crystal's structure or ground state is in some doubt; see the notes after the results.", "structure": {"cell": {"a": 8.859, "c": 2.998}, "sites": [["Hf", "4g", 0.1783, 0.6783, 0], ["Ta", "2a", 0, 0, 0], ["Fe", "2c", 0, 0.5, 0.5], ["Fe", "8j", 0.0644, 0.2241, 0.5], ["B", "4g", 0.3829, 0.8829, 0]], "relaxed_in": "r²SCAN", "starting_structure": "a calculated one from the Alexandria database"}, "values": {"mean_charges_e": {"Hf": 1.62, "Ta": 0.89, "Fe": -0.51, "B": -0.78}, "charges_of_unlike_sites_e": {"Fe1": -0.19, "Fe2": -0.59}, "mean_basin_volumes_Å3": {"Hf": 12.1, "Ta": 14.0, "Fe": 12.4, "B": 8.8}}, "ground_state": {"method": "r²SCAN", "program": "our DFT code", "energy_above_hull_meV_per_atom": 166, "magnetic_order": "ferromagnetic", "kind_of_order_is_decided_in_this_method": false}, "notes_on_the_results": {"notes": ["The remaining notes are on the crystal's structure and ground state.", "The magnetic order is undecided, since the lowest states are too close to rank with confidence."]}, "run_times": {"this_property": ["Our DFT code, r²SCAN single point with Bader charges (20 atoms, 352 k-points, spin-polarised): 2.1 min on 16 vCPUs (Intel Xeon)."]}}